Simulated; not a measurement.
{"formula": "LaSbO4", "space_group": "P2_1/c", "property": "Seebeck coefficient against doping and temperature", "of": {"carriers": "holes"}, "method": {"name": "Boltzmann equation at a constant relaxation time, on HSE06's bands with spin–orbit coupling, as our own script fitted them to its levels and r²SCAN's", "program": "Our DFT code and BoltzTraP2 26.3.1", "known_error": "In our only tests with gaps over 1 eV in r²SCAN, on three oxides and TiCoSb, whose gaps reach 2.2 eV, it fell short of all 14 measured coefficients, typically by a third. Our checks add no k-points between the lines that a note describes, so a value can occasionally be off by several times what they show, above all where many bands cross near an edge, as in a supercell."}, "notes": ["Each mass is that of one parabolic band with as many holes and the same conductivity or Seebeck coefficient.", "The values without an axis are for grains of all orientations side by side. In so low a symmetry the axes are the conductivity's principal ones, which are found anew at each doping and temperature.", "While one sign of carrier conducts, the coefficient depends on how the relaxation time changes with energy, and not on its length. The second set of values has scattering in proportion to the density of states, which in doped crystals missed measurements by more, nearly always falling short, and sometimes had the wrong sign.", "Doping only moves the Fermi level in the static crystal's bands, which is crude at 10²¹ per cm³. Phonon drag and polarons are left out, and whether the crystal can be so doped or so heated isn't calculated.", "The remaining notes are on the crystal's structure and ground state.", "The gap in r²SCAN is typically 20 to 30% too narrow, by our tests."], "caution": "Some of these results are doubtful; see the notes after them.", "values": {"net_doping_per_cm3": [1e+18, 1e+19, 1e+20, 1e+21], "seebeck_coefficient_microvolt_per_K": {"300 K": [624, 428, 249, 131], "600 K": [770, 572, 376, 197], "900 K": [822, 624, 426, 233]}, "seebeck_coefficient_with_scattering_by_density_of_states_microvolt_per_K": {"300 K": [513, 316, 133, 29], "600 K": [649, 451, 257, 95], "900 K": [728, 529, 333, 150]}, "seebeck_coefficient_by_axis_microvolt_per_K": {"best conducting": {"300 K": [611, 415, 240, 141], "600 K": [785, 587, 391, 208], "900 K": [832, 633, 435, 240]}, "second": {"300 K": [643, 446, 267, 142], "600 K": [775, 577, 382, 202], "900 K": [826, 627, 430, 235]}, "third": {"300 K": [617, 420, 232, 75], "600 K": [715, 517, 321, 139], "900 K": [777, 579, 382, 192]}}, "conductivity_over_relaxation_time_1e18_per_ohm_m_s": {"300 K": [0.012, 0.12, 1.1, 8.5], "600 K": [0.0078, 0.078, 0.77, 6.8], "900 K": [0.0057, 0.057, 0.56, 5.2]}, "conductivity_over_relaxation_time_by_axis_1e18_per_ohm_m_s": {"best conducting": {"300 K": [0.015, 0.15, 1.3, 11], "600 K": [0.0099, 0.099, 0.98, 9.1], "900 K": [0.0076, 0.076, 0.76, 7.2]}, "second": {"300 K": [0.013, 0.13, 1.2, 11], "600 K": [0.0097, 0.097, 0.96, 8.7], "900 K": [0.0072, 0.072, 0.71, 6.7]}, "third": {"300 K": [0.0075, 0.074, 0.69, 4.0], "600 K": [0.0037, 0.037, 0.36, 2.6], "900 K": [0.0021, 0.021, 0.21, 1.7]}}, "fermi_level_below_the_valence_band_top_eV": {"300 K": [-0.11, -0.05, 0.01, 0.1], "600 K": [-0.32, -0.2, -0.08, 0.06], "900 K": [-0.55, -0.37, -0.19, -0.01]}, "conductivity_mass_in_electron_masses": {"300 K": [2.4, 2.4, 2.6, 3.3], "600 K": [3.6, 3.6, 3.7, 4.2], "900 K": [5.0, 5.0, 5.0, 5.4]}, "seebeck_mass_in_electron_masses": {"300 K": [2.7, 2.8, 3.1, 5.1], "600 K": [4.3, 4.3, 4.3, 4.7], "900 K": [4.3, 4.3, 4.3, 4.2]}, "highest_power_factor_over_relaxation_time_1e10_W_per_m_K2_s": {"300 K": 15, "600 K": 26, "900 K": 28}, "doping_at_that_power_factor_per_cm3": {"300 K": 1e+21, "600 K": 1e+21, "900 K": 1e+21}, "seebeck_coefficient_at_that_power_factor_microvolt_per_K": {"300 K": 131, "600 K": 197, "900 K": 233}, "gap_of_these_bands_eV": 4.95}, "structure": {"cell": {"a": 5.421, "b": 5.095, "c": 13.672, "beta": 109.52}, "sites": [["La", "4e", 0.1553, 0.1994, 0.1638], ["Sb", "4e", 0.4189, 0.2485, 0.4306], ["O", "4e", 0.0877, 0.1244, 0.333], ["O", "4e", 0.2563, 0.5638, 0.4722], ["O", "4e", 0.3632, 0.0714, 0.5552], ["O", "4e", 0.4948, 0.1045, 0.8136]], "relaxed_in": "r²SCAN", "starting_structure": "a calculated one from the Materials Project"}, "ground_state": {"method": "r²SCAN", "program": "our DFT code", "energy_above_hull_meV_per_atom": 0, "magnetic_order": "none"}, "notes_on_the_results": {"notes": ["The bands are r²SCAN's, corrected by a fit to HSE06's own levels at 36 k-points. Near the edges the fit misses a point that is left out of it by about 4 meV, on average.", "The bands have a gap of 4.95 eV, against a gap of 3.88 eV in r²SCAN with spin–orbit coupling. HSE06 places f bands only roughly, so these results would be unreliable if the narrow f bands of La lay near a band edge, which this calculation doesn't tell.", "The sums count the calculated bands' states within 1.2 eV of the band edges, with BoltzTraP2's limit on the Fermi function's argument (fd._FD_XMAX) set to 60. For the second set, our script finds the mean squared velocity at each energy in bins of 0.005 meV, on up to eight randomly shifted k-meshes.", "BoltzTraP2 interpolated the bands from 810 k-points that symmetry leaves distinct, and misses further points near the edges by about 1 meV. The crystal's lattice planes lie up to 12.9 Å apart, so each k-point near a band edge was put on a line of 16 across the zone, at right angles to those planes. As a check, the sums were repeated with lines of half as many, and with a Fourier series that is smoother from one line to the next, each time with other random shifts. That changes the given tables of Seebeck coefficients and conductivities by 3% or less, with a coefficient's size taken as at least 86 μV/K and at most 500.", "The highest power factor is sought among the dopings of 10¹⁷ to 10²¹ per cm³ that give the coefficient the carriers' own sign, and leave the Fermi level within 0.5 eV of the gap. At 300, 600 and 900 K it is still rising at one of those limits.", "The remaining notes are on the crystal's structure and ground state.", "Only estimates put some other structures of this formula higher, so one may still be lower. They rest partly on a stored DFT result in ABINIT's r²SCAN, shifted by a fit to the scale of our DFT code's r²SCAN, and partly on a structure that a learned potential relaxed, and DFT didn't."]}, "run_times": {"this_property": ["Our DFT code, r²SCAN+SOC single point with band energies, 7 runs (24 atoms, 32 k-points): from 17 s (bands at 6 k-points) to 56 s (bands at 53 k-points) on 16 vCPUs (AMD EPYC), summing to 3.9 min.", "Gaussian-process model of a hybrid's correction to the bands, 3 runs: 2 s each on 4 vCPUs (AMD EPYC), summing to 6 s.", "Our DFT code, HSE06+SOC single point with band energies, 4 runs (24 atoms, 12 k-points, light settings): from 82 s (bands at 6 k-points) to 1.8 min (bands at 9 k-points) on 32 vCPUs (AMD EPYC), summing to 6.0 min.", "Our DFT code, r²SCAN+SOC single point with band energies, 9 runs (24 atoms, 32 k-points): from 54 s (bands at 72 k-points) to 8.2 min (bands at 71 k-points) on 16 vCPUs (Intel Xeon), summing to 20 min.", "BoltzTraP2, band interpolation and Boltzmann transport, 3 runs (24 atoms, 20 bands): from 15 s (410 irreducible k-points) to 36 s (810 irreducible k-points) on 4 vCPUs (AMD EPYC), summing to 84 s.", "Together these used 9.6 vCPU-hours."]}}